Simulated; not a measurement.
{"formula": "Ta4Ir5Sb5", "space_group": "I-4", "property": "Seebeck coefficient against doping and temperature", "of": {"carriers": "electrons"}, "method": {"name": "Boltzmann equation at a constant relaxation time, on r²SCAN's bands with spin–orbit coupling", "program": "The DFT code and BoltzTraP2 26.3.1", "known_error": "In our only tests with gaps over 1 eV in r²SCAN, on three oxides and TiCoSb, whose gaps reach 2.2 eV, it fell short of all 14 measured coefficients, typically by a third."}, "notes": ["BoltzTraP2 interpolated the bands from 272 k-points that symmetry leaves distinct, and misses further points near the edges by about 1 meV.", "In an intermetallic compound of a transition metal, HSE06 can make the gap far too wide.", "Each mass is that of one parabolic band with as many electrons and the same conductivity or Seebeck coefficient. Those are of the electrons alone, and count the undoped crystal's own among them.", "The values without an axis are for grains of all orientations side by side.", "While one sign of carrier conducts, the coefficient depends on how the relaxation time changes with energy, and not on its length. The second set of values has scattering in proportion to the density of states, which in doped crystals missed measurements by more, nearly always falling short, and sometimes had the wrong sign.", "The highest power factor is sought among the dopings of 10¹⁷ to 10²¹ per cm³ that give the coefficient the carriers' own sign, and leave the Fermi level within 0.5 eV of the gap.", "Doping only moves the Fermi level in the static crystal's bands, which is crude at 10²¹ per cm³. Phonon drag and polarons are left out, and whether the crystal can be so doped or so heated isn't calculated."], "caution": "Some of these results are doubtful; see the notes after them.", "values": {"net_doping_per_cm3": [1e+18, 1e+19, 1e+20, 1e+21], "seebeck_coefficient_microvolt_per_K": {"300 K": [-507, -312, -141, -30], "600 K": [-606, -409, -219, -60], "900 K": [-587, -458, -264, -88]}, "seebeck_coefficient_with_scattering_by_density_of_states_microvolt_per_K": {"300 K": [-444, -250, -84, -8], "600 K": [-537, -340, -154, -20], "900 K": [-568, -394, -202, -38]}, "seebeck_coefficient_by_axis_microvolt_per_K": {"a": {"300 K": [-508, -313, -142, -16], "600 K": [-603, -405, -214, -45], "900 K": [-581, -450, -256, -77]}, "c": {"300 K": [-506, -311, -140, -42], "600 K": [-610, -413, -224, -72], "900 K": [-593, -466, -272, -97]}}, "conductivity_over_relaxation_time_1e18_per_ohm_m_s": {"300 K": [0.043, 0.43, 4.1, 27], "600 K": [0.037, 0.37, 3.6, 24], "900 K": [0.035, 0.31, 3.0, 21]}, "conductivity_over_relaxation_time_by_axis_1e18_per_ohm_m_s": {"a": {"300 K": [0.032, 0.32, 3.1, 19], "600 K": [0.028, 0.28, 2.7, 16], "900 K": [0.026, 0.22, 2.1, 14]}, "c": {"300 K": [0.065, 0.64, 6.1, 45], "600 K": [0.057, 0.56, 5.4, 41], "900 K": [0.055, 0.48, 4.6, 35]}}, "undoped_seebeck_coefficient_microvolt_per_K": {"600 K": -351, "900 K": -274}, "undoped_seebeck_coefficient_with_scattering_by_density_of_states_microvolt_per_K": {"600 K": -778, "900 K": -536}, "undoped_seebeck_coefficient_by_axis_microvolt_per_K": {"a": {"600 K": -340, "900 K": -276}, "c": {"600 K": -361, "900 K": -272}}, "undoped_conductivity_over_relaxation_time_1e18_per_ohm_m_s": {"600 K": 0.00025, "900 K": 0.015}, "undoped_conductivity_over_relaxation_time_by_axis_1e18_per_ohm_m_s": {"a": {"600 K": 0.00019, "900 K": 0.011}, "c": {"600 K": 0.00037, "900 K": 0.023}}, "undoped_carriers_of_each_sign_per_cm3": {"600 K": 4500000000000000.0, "900 K": 3.4e+17}, "fermi_level_above_the_conduction_band_bottom_eV": {"300 K": [-0.09, -0.02, 0.06, 0.24], "600 K": [-0.24, -0.11, 0.02, 0.23], "900 K": [-0.4, -0.23, -0.04, 0.21]}, "conductivity_mass_in_electron_masses": {"300 K": [0.65, 0.66, 0.69, 1.0], "600 K": [0.75, 0.76, 0.79, 1.2], "900 K": [0.91, 0.92, 0.95, 1.3]}, "seebeck_mass_in_electron_masses": {"300 K": [1.1, 1.1, 1.2, 1.0], "600 K": [1.2, 1.2, 1.2, 1.0], "900 K": [1.2, 1.2, 1.2, 1.0]}, "highest_power_factor_over_relaxation_time_1e10_W_per_m_K2_s": {"300 K": 8.4, "600 K": 19, "900 K": 25}, "doping_at_that_power_factor_per_cm3": {"300 K": 2e+20, "600 K": 2e+20, "900 K": 3e+20}, "seebeck_coefficient_at_that_power_factor_microvolt_per_K": {"300 K": -111, "600 K": -159, "900 K": -175}, "gap_of_these_bands_eV": 1.11}, "structure": {"cell": {"a": 9.732, "c": 6.221}, "sites": [["Ta", "8g", 0.0974, 0.1983, 0.2538], ["Ir", "2a", 0, 0, 0], ["Ir", "8g", 0.1089, 0.715, 0.4758], ["Sb", "2c", 0, 0.5, 0.25], ["Sb", "8g", 0.089, 0.2185, 0.7572]], "relaxed_in": "r²SCAN", "starting_structure": "a calculated one from the Open Quantum Materials Database"}, "ground_state": {"method": "r²SCAN", "program": "dft", "energy_above_hull_meV_per_atom": 0, "magnetic_order": "none"}, "notes_on_the_results": {"notes": ["The undoped crystal's own electrons and holes change the coefficient by 10 μV/K or more up to 10¹⁸ per cm³ at 900 K, and the second set's often at heavier doping and lower temperature too. Those values hang on the gap, and on giving electrons and holes the same relaxation time. HSE06 gives these bands a gap of 1.53 eV.", "The bands have a gap of 1.11 eV, against a gap of 1.13 eV without spin–orbit coupling.", "Within 0.3 eV of their bottom, the conduction bands have minima at the zone-boundary point k = (0.5, 0.5, 0) (2 valleys) and at the zone-boundary point k = (1, 0, 0) (one valley, 0.09 eV higher). Here k is in the reciprocal axes of the conventional cell. Valleys with a barrier of under 15 meV between them count as one.", "The undoped values hang on the gap, and the coefficient above all on the assumption that electrons and holes have the same relaxation time. At 600 K they hold only for a perfect crystal, since a real one's defects can outnumber so few carriers. At 600 K the coefficient can be tens of μV/K off, since the sums count no state over 18 kT from the Fermi level. At 300 K the gap is too wide for the sums to give them.", "The remaining notes are on the crystal's structure and ground state.", "Without spin–orbit coupling, a narrow gap in r²SCAN of a compound of Sb, Te, Hg or Tl can be too wide as well as too narrow."]}, "run_times": {"this_property": ["r²SCAN+SOC single point with band energies, 3 runs (14 atoms, 32 k-points): from 47 s (bands at 28 k-points) to 2.4 min (bands at 126 k-points) on 16 vCPUs, summing to 4.5 min.", "BoltzTraP2, band interpolation and Boltzmann transport (14 atoms, 30 bands, 272 irreducible k-points): 7 s on 4 vCPUs (Intel Xeon).", "BoltzTraP2, band interpolation and search for valleys (14 atoms, 30 bands, 272 irreducible k-points): 3 s on 4 vCPUs (Intel Xeon).", "Together these used 72 vCPU-minutes."]}}